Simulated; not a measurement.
{"formula": "Ca2Ag3AsO6", "space_group": "C2/m", "property": "large polarons", "method": {"name": "r²SCAN, by Fröhlich's model and Feynman's solution of it, from the band masses, the Born charges and the vibrations at Γ", "program": "dft", "known_error": "In our tests on six simple semiconductors and halides, the electrons' coupling lay within 20% of the value that follows from measurements in five (listed by Devreese, arXiv:cond-mat/0004497) and was half of it in CuCl (whose measured phonon we took from memory), and holes, edges of d or f bands and compounds of Pb, Bi or Po weren't tested."}, "notes": ["Spin–orbit coupling is left out. Where an edge is made of the levels of As, other than s levels, it can change that carrier's mass severalfold, and the other values change with the mass.", "Masses are in electron masses, at the polar phonons' energy from each band edge, and α is the Fröhlich coupling. The model leaves out short-range forces, which can trap a carrier whatever its α.", "Here k is in the reciprocal vectors of the cell that is given.", "The remaining notes are on the crystal's structure and ground state.", "r²SCAN puts Cu's and Ag's filled d levels too high, so such a compound's gap is typically 0.8 to 1.5 eV too narrow, and can close."], "caution": "Some of these results are doubtful; see the notes after them.", "values": {"electron_frohlich_coupling": 0.931, "electron_polaron_binding_meV": 62, "electron_polaron_mass_m_e": 0.57, "hole_frohlich_coupling": 1.79, "hole_polaron_binding_meV": 121, "hole_polaron_mass_m_e": 2.4, "mean_longitudinal_polar_phonon_meV": 66}, "structure": {"cell": {"a": 5.698, "b": 9.957, "c": 6.441, "beta": 108.19}, "sites": [["Ag", "2a", 0, 0, 0], ["Ag", "4g", 0, 0.3586, 0], ["Ca", "4h", 0, 0.1669, 0.5], ["As", "2d", 0, 0.5, 0.5], ["O", "4i", 0.1678, 0, 0.3358], ["O", "8j", 0.078, 0.3629, 0.336]], "relaxed_in": "r²SCAN", "starting_structure": "a calculated one from the Alexandria database"}, "ground_state": {"method": "r²SCAN", "program": "dft", "energy_above_hull_meV_per_atom": 62, "magnetic_order": "none"}, "notes_on_the_results": {"notes": ["ε∞ is 4.87 and ε₀ is 8.64, and 1/ε∞ − 1/ε₀, as a mean over directions, is 0.0896. The longitudinal polar modes that screen most lie between 50 and 83 meV.", "Electrons, at Γ: the conductivity mass is 0.47, and α uses ⟨√m⟩² = 0.51. Summed over the polar modes, α is 0.93, and with a mean phonon of 66 meV the length √(ħ/2mω) is 10.7 Å. The polaron is bound by 62.1 meV, and its mass is 0.57.", "Holes, at the zone-boundary point k = (0, 0, 0.5): the conductivity mass is 1.6, and α uses ⟨√m⟩² = 1.9. Summed over the polar modes, α is 1.79, and with a mean phonon of 66 meV the length √(ħ/2mω) is 5.5 Å. That is only a few atomic spacings, so the model's values are rough. The polaron is bound by 121 meV, and its mass is 2.4. With the band's anisotropy, the coupling is taken to add to the polaron's mass as α = 2.04 would in a round band. By direction and band, the masses run from about 0.92 to 5.4 or more, so one mass stands for them only roughly. Another valley at Γ, 0.12 eV further from the gap, is left out.", "With so narrow a calculated gap, ε∞ and a light band's mass can be far off, and the polarons' values with them."]}, "run_times": {"this_property": ["r²SCAN DFPT Γ-point phonons, permittivity and Born charges with their ground state (12 atoms, 100 k-points, further k-points of its own for the field's response): 92 s on 16 vCPUs (Intel Xeon).", "r²SCAN single point with band energies, 2 runs (12 atoms, 4×4×4 k-mesh, bands at 105 k-points): 10 to 14 s each on 16 vCPUs (Intel Xeon).", "r²SCAN single point with band energies, 2 runs (12 atoms, 4×4×4 k-mesh, bands at 5 k-points): 11 to 12 s each on 4 vCPUs (Intel Xeon).", "Together these used 32 vCPU-minutes."]}}